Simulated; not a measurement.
{"formula": "Nb3AtBr7", "space_group": "P3m1", "property": "refractive index and optical absorption", "method": {"name": "r²SCAN+rVV10 by independent particles, moved to HSE06's gap, without excitons, local fields, phonons or spin–orbit coupling", "program": "dft", "known_error": "We have no test on magnets, and in our tests on 54 other crystals with direct gaps over 1.2 eV, it missed the refractive index measured below the gap by 3% on average."}, "notes": ["Spin–orbit coupling, which is left out, may change the gap and this spectrum.", "The onsets share the error of HSE06's gap. We have no test on such magnets, and in our tests on 44 magnetic insulators of 3d metals HSE06 missed the measured gap by 0.7 eV on average.", "The remaining notes are on the crystal's structure and ground state.", "Nearly all the compounds of At from which the hull is built are copies of like elements' compounds, so a missing competing phase is likelier than usual.", "Spin–orbit coupling, left out unless a result names it, is strong in At. In our r²SCAN tests it raised four astatides' formation energies by 0.2 eV per At atom, lowered KAtF₄'s by as much, and narrowed the astatides' gaps by up to 0.9 eV.", "r²SCAN+rVV10 can choose the wrong magnetic order, or give one to a crystal that really has none."], "caution": "The crystal's structure or ground state is in some doubt; see the notes after the results.", "values": {"refractive_index_at_long_wavelengths": 2.71, "electronic_permittivity": 7.32, "refractive_index_at_589_nm": 2.43, "birefringence_at_long_wavelengths": 0.311, "birefringence_at_589_nm": 0.002, "abbe_number": null, "onset_of_direct_absorption_at_1_per_μm_eV": 1.22, "onset_above_band_gap_eV": 0.08, "onset_of_direct_absorption_at_10_per_μm_eV": 1.22, "direct_absorption_at_589_nm_per_μm": 3.4, "efficiency_of_an_ideal_solar_cell_0.5_μm_thick_by_direct_absorption_percent": 28.1}, "structure": {"cell": {"a": 7.153, "c": 7.057}, "sites": [["Nb", "3d", 0.1348, 0.8652, 0], ["At", "1a", 0, 0, 0.323], ["Br", "1b", "1/3", "2/3", 0.7963], ["Br", "3d", 0.502, 0.498, 0.1997], ["Br", "3d", 0.8325, 0.1675, 0.7532]], "relaxed_in": "r²SCAN+rVV10", "starting_structure": "a guess, made by putting other elements into another crystal's structure, with its cell estimated from like compounds, by learned potentials and a fit to DFT's volumes"}, "ground_state": {"method": "r²SCAN+rVV10", "program": "dft", "energy_above_hull_meV_per_atom": 14, "magnetic_order": "antiferromagnetic"}, "notes_on_the_results": {"notes": ["Every transition is moved up by 0.58 eV, which makes the least direct gap 1.22 eV, as in HSE06. The band gap in HSE06 is 1.14 eV, and without phonons nothing is absorbed between the two.", "The transition across r²SCAN+rVV10's least direct gap is weak: its Kane energy 2|p|²/m is 0.05 eV, as a mean over polarisations (0.00 across c and 0.15 along c). The first transition at that point whose mean Kane energy is 1 eV or more lies 2.07 eV higher. But absorption is strong just above that gap, so the transition across the least direct gap doesn't describe the edge.", "Some polarisation reaches 1 per μm at 1.22 eV, and each has done so by 1.37 eV. But they don't all reach it at once until 2.21 eV. By axis, it is first reached at 1.36 eV across c and 1.22 eV along c.", "Up to 8 eV, the mean ε₂, smoothed by 0.1 eV, has peaks of 6.0 at 1.5 eV, 1.9 at 2.5 eV, 7.3 at 4.0 eV and 6.8 at 6.7 eV.", "Light of 589 nm lies above the direct gap, so the index there is the real part of a complex one, which we haven't tested and which can change fast with the wavelength. The mean index doesn't rise from 656 nm to 486, where it is 2.59 and 2.57, so it has no Abbe number.", "Sunlight (AM1.5G) offers 42.9 mA/cm² above the band gap of 1.14 eV, of which a film 500 nm thick on a mirror, with no reflection at its front, absorbs 36.3 by direct transitions. With only the radiative loss of a perfect absorber with that gap, a film's efficiency would be 28.1%.", "In a magnet one shift for all transitions is crude, and those within an ion's own shell, which colour many such crystals, are missing. Local fields would lower the index and the absorption most for light polarised perpendicular to its layers. In our tests on four layered semiconductors, that index less the one within the layers was 0.2 to 0.6 too high, so a large birefringence may be half the real one, and a small one many times too small or of the wrong sign. With At, spin–orbit coupling could lower the edge by anything from almost nothing to about 1.2 eV, and no value from this spectrum is corrected for that. If p, d or f levels of At form a band edge, spin–orbit coupling mixes them, which can brighten a weak or forbidden transition, though not one that parity forbids, and can shrink the spread between polarisations.", "The remaining notes are on the crystal's structure and ground state.", "Two compounds that might be among its lowest competing phases, Nb₆At₁₁ (structure by analogy, space group Pccn, with 68 atoms in its primitive cell) and Nb₁₂At₂₁Br (structure by analogy, space group Pcc2, with 68 atoms in its primitive cell), went uncalculated, so the energy above the hull may be too low.", "Where a spin is spread over several atoms, as here, the gap in r²SCAN+rVV10 was typically about half of HSE06's in our tests."]}, "run_times": {"this_property": ["HSE06 single point with band energies (22 atoms, 18 k-points, bands at 3 k-points, spin-polarised): 6.0 min on 16 vCPUs (Intel Xeon).", "r²SCAN+rVV10 single point with independent-particle optics, 2 runs (22 atoms, 72 k-points, spin-polarised): 1.7 min (1 k-point for the optics, 65 empty bands) and 20 min (141 empty bands, k·p interpolation between the k-points) on 16 vCPUs.", "Together these used 7.3 vCPU-hours."]}}